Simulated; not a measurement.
{"formula": "CrB", "space_group": "Cmcm", "property": "relaxed structure and ground state", "method": {"name": "r²SCAN", "program": "dft", "in_general": "The crystal is relaxed with density functional theory in a plane-wave PAW code, using r²SCAN, a meta-GGA functional, with spin. DFT starts from a learned potential's guess (PET-MAD or PET-OMat) where that lies near the starting structure, and from the starting structure too where the guess goes far. A few collinear magnetic orders are tried wherever a moment survives, and the relaxation keeps the starting symmetry unless such an order lowers it. All this is at 0 K, for perfectly ordered crystals, without zero-point energy, spin–orbit coupling, a Hubbard U or long-range dispersion forces.", "caveats": ["In our tests r²SCAN made most magnetic metals' net moments too large, a few by over half. A weak moment can be several times too large, and even a large one may not be real.", "r²SCAN puts the magnetic metals Cr, Fe and Co too low in energy beside many of their compounds, so one that has been made can seem unstable, most of all where that element is among its competing phases. In our tests, the formation energies of CoSb, Co₂P, Zr₂Co, HfCo₂, FeGe, FeSi and Cr₃Si lay about 0.1 to 0.2 eV per atom above measured ones, but those of Pt's alloys with Cr or Fe (CrPt₃, FePt, FePt₃ and Fe₃Pt) lay about as far below."]}, "notes": ["r²SCAN puts the magnetic metals Cr, Fe and Co too low in energy beside many of their compounds, so one that has been made can seem unstable, most of all where that element is among its competing phases. In our tests, the formation energies of CoSb, Co₂P, Zr₂Co, HfCo₂, FeGe, FeSi and Cr₃Si lay about 0.1 to 0.2 eV per atom above measured ones, but those of Pt's alloys with Cr or Fe (CrPt₃, FePt, FePt₃ and Fe₃Pt) lay about as far below.", "In our tests r²SCAN made most magnetic metals' net moments too large, a few by over half. A weak moment can be several times too large, and even a large one may not be real."], "structure": {"cell": {"a": 2.905, "b": 7.815, "c": 2.912}, "sites": [["Cr", "4c", 0, 0.1453, 0.25], ["B", "4c", 0, 0.4351, 0.25]], "relaxed_in": "r²SCAN", "starting_structure": "a measured one from the Crystallography Open Database", "before_relaxation": {"space_group": "Cmcm", "cell": {"a": 2.969, "b": 7.858, "c": 2.932}, "sites": [["Cr", "4c", 0, 0.1445, 0.25], ["B", "4c", 0, 0.435, 0.25]]}}, "values": {"volume_Å3_per_atom": 8.27, "density_g_per_cm3": 6.31, "formation_energy_eV_per_atom": -0.417, "cohesive_energy_eV_per_atom": 5.26, "band_gap_eV": 0.0, "magnetic_order": "antiferromagnetic", "net_spin_moment_μB_per_formula_unit": 0.0, "largest_atomic_spin_moment_μB": 0.59}, "measured": ["Measured at an unlisted temperature: a = 2.969 Å, b = 7.858 Å and c = 2.932 Å (Wyckoff, Crystal Structures, volume 1, 1963; COD 9008948). The relaxed volume is 3.4% smaller. In the measured cell, the relaxed fractional coordinates put every atom within 0.01 Å of its measured place."], "notes_on_the_results": {"notes": ["Relaxed CrB: space group Cmcm, 4 atoms in the primitive cell, 8.27 Å³ per atom, 6.31 g/cm³", "Neighbours: Cr has 7 B (4 at 2.15, 2 at 2.19 and 1 at 2.27 Å) and 10 Cr (4 at 2.63, 2 at 2.70 and 4 at 2.91 Å). B has 2 B at 1.77 Å (110° apart) and 7 Cr (4 at 2.15, 2 at 2.19 and 1 at 2.27 Å).", "Formation energy: −0.417 eV per atom, from antiferromagnetic bcc Cr (space group Im-3m) and α-rhombohedral B (space group R-3m).", "Cohesive energy: 5.26 eV per atom, from free atoms. The elements' own are Cr 3.49, B 6.19.", "Magnetism: antiferromagnetic, with no net moment. Spins are opposed in half of the Cr–Cr pairs at 2.63 Å and in half at 2.70 Å. The spins form (001) layers 1.5 Å apart, two up and two down. The moments within atomic spheres, whose radii are about 0.4 of each atom's shortest bond and so grow with it, are Cr ±0.59 μB. DFT often gives a metal weak moments that the real one lacks, so these may not be real.", "This is the lowest state found from 16 collinear starts. On the structure relaxed from parallel spins, rougher runs with fewer k-points give the states these energies in meV per Cr, by the share of Cr–Cr pairs that are opposed: this order (half at 2.62 Å, half at 2.90 Å and none at 4.16 Å), −9.5; half at 2.62 Å, all at 2.90 Å and half at 4.16 Å, −3.4; half at 2.62 Å, half at 2.90 Å and all at 4.16 Å (0.3 μB on Cr), −0.8; parallel (0.1 μB on Cr), −0.5; no moments, 0. With each relaxed and with the full k-points, this state lies 7.7 meV per Cr below the state without moments.", "Band gap (r²SCAN): none, so it is a metal. The density of states at the Fermi level, averaged over about 0.1 eV, is 0.53 per eV per atom."]}, "run_times": {"this_calculation": ["r²SCAN single point, 19 runs: from 4 s (4 atoms, 972 k-points, light settings) to 11 s (4 atoms, 864 k-points, spin-polarised, light settings) on 4 vCPUs (AMD EPYC), summing to 2.5 min.", "r²SCAN single point, 4 runs (8 atoms, spin-polarised): from 6 s (486 k-points, light settings) to 24 s (3,456 k-points) on 16 vCPUs, summing to 54 s.", "r²SCAN relaxation, 2 runs (4 atoms, 1,200 k-points): 9 s (6 steps) and 20 s (9 steps) on 4 vCPUs (AMD EPYC).", "r²SCAN relaxation, 6 runs: from 9 s (4 atoms, 6,912 k-points, 7 steps) to 35 s (8 atoms, 486 k-points, spin-polarised, 9 steps) on 16 vCPUs, summing to 1.9 min.", "r²SCAN single point with band energies (8 atoms, 3,456 k-points, bands at 873 k-points, spin-polarised): 27 s on 16 vCPUs (AMD EPYC).", "Together these used 65 vCPU-minutes."]}}